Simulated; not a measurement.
{"formula": "CdCON2H4Cl2", "space_group": "P-1", "property": "point defect", "of": {"defect": "F on O's site"}, "method": {"name": "r²SCAN+rVV10 supercell at one k-point, searched from several starting structures in PBEsol, relaxed in VASP, given its energies by single points in our DFT code, corrected for its size, and set against HSE06's band edges", "program": "VASP 6.6.1 for the supercells' structures, with our DFT code for their energies, our DFT code for the band edges and the permittivity, and pydefect 0.10.1 for the correction", "known_error": "Twenty donors' levels were 0.15 eV from measured ones on average, but the seven deeper than 0.1 eV were 0.4 off and the worst 1.4; formation energies were 0.5 eV off for Schottky and Frenkel pairs, nearly all in halides, and a like calculation of neutral oxygen vacancies was 0.8 eV off. All those tests but the oxygen vacancies' had VASP's energies for the supercells, and not our DFT code's. The cells weren't relaxed again in our DFT code, which would usually change the energies only slightly."}, "notes": ["Charges from +1 to −1 were calculated, in a supercell of 88 atoms whose images lie 10.4 Å apart. There, at one mean-value k-point, away from Γ, VASP relaxed eleven defect structures with PBEsol, and then, with r²SCAN+rVV10, the best at each charge that the defect held. A relaxation stops, often at its first step in the second functional, once it is predicted to gain under 4 meV more in the first or 8 meV in the second, and that gain is counted. One that runs out of steps may have up to 50 meV left. The size correction (after Kumagai and Oba) uses a static permittivity of 4.6 to 6.9 by axis.", "The remaining notes are on the crystal's structure and ground state.", "The gap in r²SCAN+rVV10 is typically 20 to 30% too narrow, by our tests."], "caution": "Some of these results are doubtful; see the notes after them.", "structure": {"cell": {"a": 3.739, "b": 8.072, "c": 9.648, "alpha": 76.63, "beta": 85.81, "gamma": 83.45}, "sites": [["Cd", "2i", 0.2633, 0.3823, 0.1828], ["C", "2i", 0.3221, 0.9713, 0.3135], ["O", "2i", 0.2145, 0.1228, 0.3245], ["N", "2i", 0.2288, 0.8386, 0.4151], ["N", "2i", 0.4802, 0.0613, 0.8011], ["H", "2i", 0.0828, 0.8579, 0.5041], ["H", "2i", 0.3343, 0.7182, 0.4134], ["H", "2i", 0.3727, 0.182, 0.801], ["H", "2i", 0.3698, 0.964, 0.8697], ["Cl", "2i", 0.19, 0.695, 0.9894], ["Cl", "2i", 0.2933, 0.5015, 0.6816]], "relaxed_in": "r²SCAN+rVV10", "starting_structure": "a measured one from the Crystallography Open Database"}, "values": {"host_band_gap_eV": 5.25, "stable_charges": [1, -1], "transition_levels": [{"charges": "+1/-1", "above_valence_band_eV": 3.03, "below_conduction_band_eV": 2.23}], "formation_energy_with_fermi_level_at_valence_band_top_eV": {"+1": -0.9, "-1": 5.15}, "formation_energy_with_fermi_level_in_mid_gap_eV": 1.73, "growth_for_these_energies": {"chemical_potentials_from_elements_at_0_K_eV": {"F": -3.34, "O": -2.28}, "in_equilibrium_with": ["the phases into which the crystal would decompose, in its place", "elemental C", "solid CdCO₃ from the Materials Project", "solid NH₄Cl from the Materials Project", "solid Cd(NH₃)₂Cl₂ from the Materials Project", "solid NH₄CdCl₃ from the Materials Project", "solid CdF₂ from the Materials Project"]}}, "ground_state": {"method": "r²SCAN+rVV10", "program": "our DFT code", "energy_above_hull_meV_per_atom": 11, "magnetic_order": "none"}, "notes_on_the_results": {"notes": ["Aligned by the mean electrostatic potential, HSE06's valence-band top lies 0.66 eV below r²SCAN+rVV10's, and its conduction-band bottom 0.32 eV above r²SCAN+rVV10's, whose gap is 4.28 eV with the supercell's settings. Unless it is said below, a deep level stays put while those edges move, so its depth changes by that edge's shift.", "The formation energies and levels are from single points in our DFT code with r²SCAN+rVV10, at the same k-point, on the structures that VASP relaxed: the perfect cell's and the defect's at charges of +1, 0 and −1. The elements' energies are our DFT code's too, as the chemical potentials are. The structures, the spins and the orbitals that decide which states count are VASP's. So are r²SCAN's own gap and band edges above.", "The level (+1/−1) takes more than one electron at once (negative U), and there the charge 0 lies 1.28 eV higher.", "At a charge of +1, it has 1 C at 1.34 Å, where O had 1 C at 1.27 Å. At a charge of −1, it has 2 H at 1.61 to 2.23 Å and 2 Cd at 2.30 Å, where O had 1 C at 1.27 Å and 1 Cd at 2.24 Å (of which 1 C is now 2.85 Å away), and lies 1.7 Å off the site, and one Cd atom has moved 0.8 Å towards the defect's site.", "By these energies the crystal can't form from Cl₂, H₂, N₂ and O₂ at 1000 K and 1 bar (−1.20 eV for Cl, −0.71 eV for H, −1.03 eV for N and −1.10 eV for O), so, of the growths that its competing phases allow, the one that needs the least of those gases is taken, whether or not it is the best. These energies put the crystal 8 meV per atom above its competing phases of other formulas, which is within the functional's error, so it is taken as level with them, which narrows the chemical potentials' range or fixes them.", "At a charge of −1 at least one starting structure didn't settle, or rearranged the whole cell, and is left out.", "With the Fermi level at the valence-band top, the formation energy is 3.40 eV at a charge of 0. By these runs that charge is never stable.", "With the Fermi level less than 0.90 eV above the valence-band top, or less than 0.10 eV below the conduction-band bottom, its energy is below zero, so it would form until it had pushed the Fermi level back.", "Only the nearest neighbours are listed, so longer bonds may be left out. HSE06 often makes so wide a gap too narrow, by a few tenths of an eV or, in the widest, by over 2 eV, so levels may lie further from one edge or both than is given, and one just inside the true gap may be missed. The edges' error also passes into the formation energies of charged states, and of those with a shallow or localised carrier."]}, "run_times": {"this_property": ["Our DFT code, r²SCAN single point (22 atoms, 36 k-points): 17 s on 4 vCPUs (AMD EPYC).", "Our DFT code, r²SCAN single point (22 atoms, 144 k-points): 12 s on 16 vCPUs (AMD EPYC).", "Our DFT code, r²SCAN single point with band energies, 2 runs (22 atoms, 36 k-points): 7 s (bands at 29 k-points) and 14 s (bands at 131 k-points) on 16 vCPUs (AMD EPYC).", "Our DFT code, HSE06 single point with band energies (22 atoms, 20 k-points, bands at 2 k-points): 46 s on 16 vCPUs (AMD EPYC).", "Our DFT code, r²SCAN single point with band energies (22 atoms, 96 k-points, bands at 4 k-points): 9 s on 16 vCPUs (AMD EPYC).", "Our DFT code, r²SCAN DFPT Γ-point phonons, permittivity and Born charges with their ground state (22 atoms, 36 k-points, further k-points of its own for the field's response): 41 s on 16 vCPUs (AMD EPYC).", "pydefect, finite-size charge corrections, 13 runs: 2 to 4 s each on 4 vCPUs, summing to 31 s.", "Our DFT code, r²SCAN+rVV10 single point, 4 runs (88 atoms, 1 k-point): from 21 s (charged cell) to 39 s (spin-polarised) on 4 vCPUs (Intel Xeon), summing to 1.7 min.", "Our DFT code, r²SCAN+rVV10 single point with band energies (22 atoms, 96 k-points, bands at 4 k-points): 77 s on 4 vCPUs (Intel Xeon).", "Its runs, timed or not, include those on the perfect crystal, and any on an element, but not those behind its hull of competing phases."]}}